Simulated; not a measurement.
{"formula": "Mg2PN3", "space_group": "Cmc2_1", "property": "surface energy and band edges", "of": {"face": "(0 1 0)", "termination": "N, with Mg2P at 0.31 Å beneath it as cut"}, "method": {"name": "r²SCAN on a slab, with HSE06 for the band edges that are marked so", "program": "dft", "known_error": "In our tests on ten faces, ionisation energies were on average 0.4 eV off in HSE06 and 0.8 in r²SCAN, and up to 1.1 and 1.7 too low (MgO), and seven faces' affinities 0.3 and 0.4 eV off on average, and up to 0.9 and 1.2; the surface energy is untested."}, "notes": ["The band edges are the crystal's own, and leave out the face's states in the gap.", "The cut breaks 8.7 Mg–N (2.08 Å) and 4.4 P–N (1.68 Å) bonds per nm², for the two new faces together.", "The slab is bare and stoichiometric. A learned potential (PET-OMat) chose its cut and starting positions, from which r²SCAN relaxed it, with its middle held. A reconstruction may have been missed.", "The remaining notes are on the crystal's structure and ground state.", "The gap in r²SCAN is typically 20 to 30% too narrow, by our tests."], "structure": {"cell": {"a": 9.724, "b": 5.653, "c": 4.707}, "sites": [["Mg", "8b", 0.1633, 0.1662, 0], ["P", "4a", 0, 0.338, 0.4778], ["N", "4a", 0, 0.3901, 0.1233], ["N", "8b", 0.1405, 0.1969, 0.5496]], "relaxed_in": "r²SCAN", "starting_structure": "a calculated one from the Materials Project", "slab": {"atoms": 72, "thickness_A": 17.0, "surface_cell": {"a": 4.71, "b": 9.72, "gamma": 90.0}}}, "values": {"surface_energy_J_per_m2": 1.64, "ionisation_energy_eV": 4.92, "electron_affinity_eV": 0.62, "ionisation_energy_hse06_eV": 5.45, "electron_affinity_hse06_eV": 0.38, "gap_at_face_eV": 2.98, "empty_surface_states_below_conduction_bottom_eV": 1.32, "tensile_surface_stress_averaged_over_directions_N_per_m": -1.0, "outer_atoms_move_out_from_slab_middle_A": {"N": -0.08}}, "ground_state": {"method": "r²SCAN", "program": "dft", "energy_above_hull_meV_per_atom": 0, "magnetic_order": "none"}, "run_times": {"this_property": ["The learned potential PET-OMat, first guess at the structure, which DFT may not use (12 atoms): 11 s on 4 vCPUs (AMD EPYC).", "The learned potential PET-OMat, screening and relaxations of candidate slabs, 4 runs (at most 128 atoms): from 88 s (1 face) to 6.7 min (13 faces) on 16 vCPUs (Intel Xeon), summing to 12 min.", "r²SCAN relaxation in a fixed cell, 6 runs (cell with vacuum): from 51 s (36 atoms, 12 k-points, 4 steps) to 6.9 min (72 atoms, 8 k-points, 5 steps) on 16 vCPUs, summing to 16 min.", "r²SCAN single point, 8 runs: from 8 s (12 atoms, 96 k-points) to 1.7 min (36 atoms, 20 k-points, cell with vacuum) on 4 vCPUs, summing to 5.1 min.", "r²SCAN single point, 8 runs: from 7 s (12 atoms, 1,400 k-points) to 10 min (60 atoms, 16 k-points, cell with vacuum) on 16 vCPUs, summing to 19 min.", "r²SCAN single point with band energies, 3 runs (cell with vacuum): from 76 s (72 atoms, 15 k-points, bands at 18 k-points) to 2.9 min (60 atoms, 20 k-points, bands at 28 k-points) on 16 vCPUs, summing to 6.2 min.", "r²SCAN single point with band energies, 2 runs (12 atoms, bands at 1 k-point): 5 s (48 k-points) and 7 s (75 k-points) on 4 vCPUs (Intel Xeon).", "HSE06 single point with band energies (12 atoms, 48 k-points, bands at 5 k-points): 38 s on 16 vCPUs (Intel Xeon).", "HSE06 single point, 3 runs (cell with vacuum): from 60 s to 3.4 min (both of those: 36 atoms, 9 k-points) on 16 vCPUs (AMD EPYC), summing to 7.3 min.", "Together these used 17 vCPU-hours.", "These runs were for 4 cuts of its faces together."]}}